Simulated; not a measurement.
{"material": "Zr₃Au on O-terminated diamond(111)", "family": "contacts to diamond", "design": {"semiconductor": "diamond", "face": "(111)", "contact": "Zr3Au", "termination": "O"}, "name": "Zr₃Au on O-terminated diamond(111)", "semiconductor": "diamond", "semiconductor_face": "(111)", "contact": "Zr3Au", "contact_structure": "relaxed from COD 1510331", "contact_space_group": "Pm-3n", "spin": "none, so any magnetic order is left out", "terminating_element": "O", "segregated_element": null, "method": "Periodic cells of alternating semiconductor and contact, each with two interfaces and its own orientation of the contact, which takes the strain. The learned potential PET-MAD chose each cell's endings and arrangement. Our DFT code then relaxed all but the semiconductor's middle in r²SCAN (PAW, 480 eV). A barrier joins r²SCAN's Fermi level to the bulk's HSE06 band edges through the electrostatic potential in that middle, with spin–orbit coupling in the valence edge. It and the interface energy are means of the cell's two interfaces. The interface energy is against the bulk semiconductor and the strained contact, whose strain energy is the learned potential's, at the chemical potentials given, which are in the middle of any range that is left free, and against the pure element for any added atoms. That with no reservoir has each cell at the potentials that favour it least, of those that the two crystals allow. A relaxation has settled once its forces are under 0.12 eV/Å and the next step promises under 0.03 eV, or once they are under 0.35 eV/Å and two steps have gained under 0.03 eV.", "check_against_measurements": {"summary": "This method failed its comparison with measurements on such contacts. Against published hole barriers of 38 contacts on bare or terminated diamond, it was 0.62 eV off (root mean square), and 0.31 eV too high on average. The difference between two contacts or terminations was 0.66 eV off, which ties with the 0.67 eV of predicting none. Compounds and interface energies are unchecked. That comparison came before terminated faces were made to keep their order, and a rerun of most of those cases was no better. The calculated gap is 5.30 eV, against a measured 5.47 (as quoted by Baumann and Nemanich, Journal of Applied Physics 83, 2072, 1998). So these values are this method's, and aren't known to be a real contact's.", "properties": {}}, "notes": ["the interface energy includes the added atoms' binding, against their own gas or crystal, so it can be negative", "every interface is clean and at 0 K; the search lets the outer 3 to 4 Å of each crystal mix, which for a reactive metal can take up most or all of the contact, as that may be only 11 Å thick", "the search is short and can miss the lowest arrangement, and the barriers have no image lowering or band bending", "the k-mesh is shifted to leave out the zone's centre, so states at a band's very edge aren't sampled; a negative barrier means that the Fermi level lies in the band, and its size is rough", "VASP supplied the band edges' small steps from the k-mesh to the true extrema, and the spin–orbit shift", "each face has one terminating atom for each of its outer atoms, and the search favoured arrangements that keep that layer on it under the contact"], "electron_barrier_eV": 4.02, "hole_barrier_eV": 1.28, "hse06_band_gap_eV": 5.3, "interface_energy_J_per_m2": -5.39, "interface_energy_with_no_reservoir_J_per_m2": -5.26, "values_are": "means over the cells", "cells_without_a_result": 0, "barrier_standard_error_eV": 0.37, "barrier_standard_error_is": "from the 0.52 eV by which such a contact's cells usually scatter", "chemical_potentials_against_the_elements_eV": {"C": 0.0, "Zr": -0.26, "Au": -0.77}, "cells": [{"contact_face": "(111)", "contact_strains_percent": [-3.0, -3.0], "area_angstrom2": 49.4, "formula": "C180Au7O18Zr24", "electron_barrier_eV": 4.02, "hole_barrier_eV": 1.28, "interface_energy_J_per_m2": -5.39, "k_mesh": [4, 4, 1], "largest_force_eV_per_angstrom": 0.115, "relaxation_settled": true, "thickest_mixed_layer_angstrom": 0.0, "contact_atoms": 31, "contact_atoms_over_3.6_angstrom_from_the_semiconductors": 25, "structure_from_the_learned_potential": {"lattice_angstrom": [[7.553, 0.0, 0.0], [-3.777, 6.541, 0.0], [-3.784, 2.171, 37.207]], "species": ["Zr", "Zr", "Zr", "Au", "Zr", "Zr", "Zr", "Au", "Zr", "Zr", "Zr", "O", "O", "O", "O", "O", "O", "O", "O", "O", "C", "C", "C", "C", "C", "C", "C", "C", "C", "C", "C", "C", "C", "C", "C", "C", "C", "C", "C", "C", "C", "C", "C", "C", "C", "C", "C", "C", "C", "C", "C", "C", "C", "C", "C", "C", "C", "C", "C", "C", "C", "C", "C", "C", "C", "C", "C", "C", "C", "C", "C", "C", "C", "C", "C", "C", "C", "C", "C", "C", "C", "C", "C", "C", "C", "C", "C", "C", "C", "C", "C", "C", "C", "C", "C", "C", "C", "C", "C", "C", "C", "C", "C", "C", "C", "C", "C", "C", "C", "C", "C", "C", "C", "C", "C", "C", "C", "C", "C", "C", "C", "C", "C", "C", "C", "C", "C", "C", "C", "C", "C", "C", "C", "C", "C", "C", "C", "C", "C", "C", "C", "C", "C", "C", "C", "C", "C", "C", "C", "C", "C", "C", "C", "C", "C", "C", "C", "C", "C", "C", "C", "C", "C", "C", "C", "C", "C", "C", "C", "C", "C", "C", "C", "C", "C", "C", "C", "C", "C", "C", "C", "C", "C", "C", "C", "C", "C", "C", "C", "C", "C", "C", "C", "C", "C", "C", "C", "C", "C", "C", "O", "O", "O", "O", "O", "O", "O", "O", "O", "Zr", "Zr", "Zr", "Au", "Zr", "Zr", "Zr", "Au", "Zr", "Zr", "Zr", "Au", "Zr", "Zr", "Zr", "Au", "Zr", "Zr", "Zr", "Au"], "cartesian_positions_angstrom": [[1.937, 1.515, -17.149], [-1.01, 3.109, -17.154], [2.862, 6.3, -17.143], [0.004, 5.82, -16.07], [-2.706, 5.268, -15.588], [4.658, 1.896, -15.588], [1.836, 3.746, -15.59], [0.004, 1.459, -14.989], [-1.202, 3.58, -13.132], [2.533, 5.895, -13.132], [2.445, 1.424, -13.13], [2.522, 4.374, -11.944], [5.047, 4.347, -11.941], [3.768, 2.176, -11.941], [0.042, 4.381, -11.928], [5.001, 0.034, -11.928], [-1.269, 6.491, -11.925], [6.289, 2.141, -11.899], [1.227, 2.194, -11.897], [0.037, 0.016, -11.898], [2.524, 4.359, -10.545], [5.041, 4.36, -10.544], [3.78, 2.183, -10.544], [0.017, 4.363, -10.53], [5.028, 0.006, -10.532], [-1.261, 6.525, -10.529], [6.295, 2.168, -10.513], [1.253, 2.182, -10.512], [0.013, 0.001, -10.512], [3.786, 5.081, -10.022], [-1.251, 5.083, -10.017], [1.264, 5.088, -10.022], [2.519, 2.909, -10.024], [3.774, 0.725, -10.024], [5.035, 2.905, -10.022], [6.295, 0.724, -10.007], [0.004, 2.906, -10.006], [1.263, 0.723, -10.006], [-1.259, 5.082, -8.474], [1.263, 5.091, -8.484], [3.78, 5.085, -8.48], [2.523, 2.91, -8.483], [6.294, 0.724, -8.473], [5.037, 2.909, -8.483], [3.774, 0.724, -8.48], [0.001, 2.908, -8.469], [1.263, 0.725, -8.474], [0.002, 5.81, -7.96], [2.52, 5.811, -7.957], [1.264, 3.638, -7.964], [-1.257, 3.632, -7.957], [0.003, 1.451, -7.954], [3.779, 3.634, -7.96], [5.034, 1.455, -7.961], [2.518, 1.457, -7.962], [-2.517, 5.814, -7.96], [2.52, 5.815, -6.417], [0.005, 5.816, -6.42], [-1.258, 3.634, -6.419], [-0.001, 1.456, -6.414], [1.258, 3.635, -6.423], [3.775, 3.634, -6.419], [5.034, 1.456, -6.421], [2.52, 1.455, -6.42], [-2.518, 5.81, -6.42], [0.002, 4.363, -5.909], [2.52, -0.002, -5.912], [-1.261, 2.181, -5.906], [1.262, 6.545, -5.907], [3.778, 2.181, -5.906], [2.517, 4.361, -5.907], [1.261, 2.181, -5.908], [5.035, 4.359, -5.906], [0.003, 0.001, -5.91], [2.518, -0.002, -4.37], [1.259, 2.184, -4.366], [0.0, 4.367, -4.367], [2.519, 4.363, -4.365], [3.77, 2.181, -4.364], [5.035, 4.36, -4.366], [-1.257, 2.183, -4.366], [1.261, 6.542, -4.365], [7.556, 0.003, -4.37], [5.034, 2.907, -3.855], [3.779, 5.09, -3.854], [6.298, 0.728, -3.853], [0.001, 2.912, -3.854], [-1.262, 5.087, -3.855], [1.263, 0.728, -3.854], [2.516, 2.911, -3.849], [1.26, 5.088, -3.852], [3.774, 0.725, -3.855], [5.036, 2.907, -2.313], [3.777, 5.088, -2.313], [6.294, 0.727, -2.313], [0.0, 2.907, -2.313], [-1.259, 5.088, -2.313], [1.259, 0.727, -2.313], [2.518, 2.907, -2.313], [1.259, 5.088, -2.313], [3.777, 0.727, -2.313], [-1.259, 3.634, -1.799], [-2.518, 5.814, -1.799], [0.0, 1.454, -1.799], [1.259, 3.634, -1.799], [0.0, 5.814, -1.799], [2.518, 1.454, -1.799], [3.777, 3.634, -1.799], [2.518, 5.814, -1.799], [5.036, 1.454, -1.799], [-1.259, 3.634, -0.257], [-2.518, 5.814, -0.257], [0.0, 1.454, -0.257], [1.259, 3.634, -0.257], [0.0, 5.814, -0.257], [2.518, 1.454, -0.257], [3.777, 3.634, -0.257], [2.518, 5.814, -0.257], [5.036, 1.454, -0.257], [0.0, 4.361, 0.257], [-1.259, 6.541, 0.257], [1.259, 2.18, 0.257], [2.518, 4.361, 0.257], [1.259, 6.541, 0.257], [3.777, 2.18, 0.257], [5.036, 4.361, 0.257], [0.0, 0.0, 0.257], [-1.259, 2.18, 0.257], [0.0, 4.361, 1.799], [-1.259, 6.541, 1.799], [1.259, 2.18, 1.799], [2.518, 4.361, 1.799], [1.259, 6.541, 1.799], [3.777, 2.18, 1.799], [5.036, 4.361, 1.799], [0.0, 0.0, 1.799], [-1.259, 2.18, 1.799], [1.259, 5.088, 2.313], [3.777, 0.727, 2.313], [2.518, 2.907, 2.313], [3.777, 5.088, 2.313], [6.294, 0.727, 2.313], [5.036, 2.907, 2.313], [-1.259, 5.088, 2.313], [1.259, 0.727, 2.313], [0.0, 2.907, 2.313], [1.26, 5.09, 3.855], [3.777, 0.73, 3.855], [2.515, 2.912, 3.852], [3.776, 5.094, 3.854], [6.293, 0.73, 3.855], [5.035, 2.91, 3.853], [-1.257, 5.09, 3.858], [1.256, 0.734, 3.855], [-0.0, 2.912, 3.852], [1.257, 3.636, 4.365], [2.518, 5.82, 4.369], [2.518, 1.456, 4.37], [-1.26, 3.634, 4.369], [0.002, 5.819, 4.367], [3.777, 3.637, 4.366], [-0.004, 1.459, 4.367], [5.035, 1.458, 4.362], [-2.517, 5.821, 4.371], [1.253, 3.641, 5.902], [2.514, 1.455, 5.91], [2.516, 5.823, 5.908], [3.778, 3.642, 5.905], [-1.258, 3.639, 5.908], [0.002, 5.82, 5.909], [5.036, 1.461, 5.902], [0.001, 1.461, 5.907], [-2.517, 5.825, 5.91], [2.52, 0.002, 6.426], [5.038, 4.372, 6.416], [-0.001, 0.008, 6.423], [3.776, 2.183, 6.414], [1.258, 6.551, 6.425], [-1.257, 2.186, 6.421], [2.513, 4.367, 6.414], [1.257, 2.186, 6.425], [-0.002, 4.366, 6.43], [-2.517, 4.371, 7.951], [3.781, 2.186, 7.95], [-1.26, 6.55, 7.972], [2.516, 4.369, 7.951], [-0.008, 0.013, 7.965], [5.033, 0.014, 7.972], [6.296, 2.189, 7.966], [1.259, 2.183, 7.97], [-0.001, 4.368, 7.976], [2.528, 2.905, 8.46], [5.041, 2.93, 8.458], [3.765, 5.095, 8.45], [1.262, 5.106, 8.479], [3.764, 0.734, 8.481], [-1.253, 5.09, 8.476], [-0.002, 2.912, 8.496], [6.296, 0.735, 8.494], [1.255, 0.732, 8.488], [2.561, 2.896, 9.845], [5.035, 2.958, 9.844], [3.735, 5.071, 9.836], [1.269, 5.132, 9.876], [3.738, 0.722, 9.877], [-1.233, 5.074, 9.872], [0.009, 2.917, 9.896], [6.288, 0.751, 9.892], [1.249, 0.72, 9.886], [1.345, 3.653, 11.076], [4.978, 1.528, 11.077], [-2.556, 5.741, 11.072], [3.776, 3.64, 12.998], [-0.892, 3.233, 13.611], [2.683, 6.338, 13.614], [1.987, 1.34, 13.614], [-0.001, 5.817, 14.372], [1.85, 3.56, 15.205], [4.804, 2.004, 15.206], [-2.878, 5.339, 15.213], [0.002, 1.454, 15.983], [2.859, 0.91, 16.818], [-0.955, 4.202, 16.819], [1.873, 5.79, 16.818], [3.776, 3.633, 17.642], [-2.857, 6.379, 18.453], [5.692, 1.46, 18.452], [0.936, 3.054, 18.459], [-0.001, 5.814, 19.247]]}, "structure_relaxed_in_r2scan": {"lattice_angstrom": [[7.553, 0.0, 0.0], [-3.777, 6.541, 0.0], [-3.793, 2.22, 37.523]], "species": ["Zr", "Zr", "Zr", "Au", "Zr", "Zr", "Zr", "Au", "Zr", "Zr", "Zr", "O", "O", "O", "O", "O", "O", "O", "O", "O", "C", "C", "C", "C", "C", "C", "C", "C", "C", "C", "C", "C", "C", "C", "C", "C", "C", "C", "C", "C", "C", "C", "C", "C", "C", "C", "C", "C", "C", "C", "C", "C", "C", "C", "C", "C", "C", "C", "C", "C", "C", "C", "C", "C", "C", "C", "C", "C", "C", "C", "C", "C", "C", "C", "C", "C", "C", "C", "C", "C", "C", "C", "C", "C", "C", "C", "C", "C", "C", "C", "C", "C", "C", "C", "C", "C", "C", "C", "C", "C", "C", "C", "C", "C", "C", "C", "C", "C", "C", "C", "C", "C", "C", "C", "C", "C", "C", "C", "C", "C", "C", "C", "C", "C", "C", "C", "C", "C", "C", "C", "C", "C", "C", "C", "C", "C", "C", "C", "C", "C", "C", "C", "C", "C", "C", "C", "C", "C", "C", "C", "C", "C", "C", "C", "C", "C", "C", "C", "C", "C", "C", "C", "C", "C", "C", "C", "C", "C", "C", "C", "C", "C", "C", "C", "C", "C", "C", "C", "C", "C", "C", "C", "C", "C", "C", "C", "C", "C", "C", "C", "C", "C", "C", "C", "C", "C", "C", "C", "C", "C", "O", "O", "O", "O", "O", "O", "O", "O", "O", "Zr", "Zr", "Zr", "Au", "Zr", "Zr", "Zr", "Au", "Zr", "Zr", "Zr", "Au", "Zr", "Zr", "Zr", "Au", "Zr", "Zr", "Zr", "Au"], "cartesian_positions_angstrom": [[1.948, 1.503, -17.361], [-1.019, 3.076, -17.393], [2.869, 6.281, -17.384], [0.002, 5.818, -16.6], [-2.631, 5.294, -15.772], [4.658, 1.805, -15.737], [1.787, 3.792, -15.794], [-0.015, 1.454, -15.175], [-1.235, 3.576, -13.126], [2.557, 5.869, -13.131], [2.453, 1.459, -13.129], [2.528, 4.356, -11.945], [5.023, 4.358, -11.943], [3.778, 2.189, -11.943], [0.027, 4.377, -11.94], [5.01, 0.02, -11.941], [-1.26, 6.509, -11.941], [6.292, 2.13, -11.911], [1.216, 2.208, -11.914], [0.045, 0.025, -11.912], [2.52, 4.358, -10.553], [5.034, 4.362, -10.55], [3.779, 2.182, -10.55], [0.008, 4.366, -10.545], [5.027, 0.005, -10.546], [-1.259, 6.533, -10.546], [6.293, 2.169, -10.525], [1.249, 2.186, -10.526], [0.009, 0.004, -10.525], [3.779, 5.086, -10.026], [-1.258, 5.087, -10.029], [1.261, 5.089, -10.032], [2.517, 2.91, -10.028], [3.773, 0.728, -10.03], [5.034, 2.907, -10.026], [6.293, 0.724, -10.015], [-0.002, 2.91, -10.016], [1.261, 0.726, -10.016], [-1.257, 5.086, -8.484], [1.261, 5.089, -8.487], [3.776, 5.085, -8.482], [2.52, 2.907, -8.484], [6.293, 0.724, -8.478], [5.034, 2.908, -8.482], [3.776, 0.728, -8.485], [-0.001, 2.91, -8.478], [1.26, 0.725, -8.478], [0.001, 5.815, -7.97], [2.519, 5.814, -7.966], [1.26, 3.636, -7.968], [-1.26, 3.634, -7.967], [-0.0, 1.454, -7.965], [3.776, 3.633, -7.966], [5.035, 1.453, -7.967], [2.517, 1.453, -7.966], [-2.517, 5.812, -7.967], [2.519, 5.814, -6.425], [0.001, 5.814, -6.427], [-1.259, 3.633, -6.425], [-0.0, 1.453, -6.424], [1.26, 3.635, -6.426], [3.777, 3.634, -6.424], [5.034, 1.453, -6.425], [2.519, 1.454, -6.424], [-2.518, 5.812, -6.425], [0.0, 4.36, -5.912], [2.518, -0.001, -5.912], [-1.259, 2.18, -5.909], [1.259, 6.54, -5.909], [3.776, 2.181, -5.908], [2.518, 4.361, -5.909], [1.259, 2.181, -5.912], [5.036, 4.36, -5.909], [0.001, -0.001, -5.91], [2.518, 0.0, -4.37], [1.258, 2.181, -4.37], [0.001, 4.361, -4.37], [2.519, 4.362, -4.368], [3.776, 2.18, -4.366], [5.036, 4.361, -4.368], [-1.259, 2.18, -4.368], [1.258, 6.54, -4.368], [7.553, -0.0, -4.369], [5.036, 2.907, -3.854], [3.778, 5.088, -3.854], [6.294, 0.726, -3.854], [-0.0, 2.908, -3.855], [-1.258, 5.088, -3.855], [1.259, 0.727, -3.855], [2.516, 2.908, -3.854], [1.259, 5.087, -3.854], [3.776, 0.726, -3.854], [5.036, 2.907, -2.313], [3.777, 5.088, -2.313], [6.294, 0.727, -2.313], [0.0, 2.907, -2.313], [-1.259, 5.088, -2.313], [1.259, 0.727, -2.313], [2.518, 2.907, -2.313], [1.259, 5.088, -2.313], [3.777, 0.727, -2.313], [-1.259, 3.634, -1.799], [-2.518, 5.814, -1.799], [0.0, 1.454, -1.799], [1.259, 3.634, -1.799], [0.0, 5.814, -1.799], [2.518, 1.454, -1.799], [3.777, 3.634, -1.799], [2.518, 5.814, -1.799], [5.036, 1.454, -1.799], [-1.259, 3.634, -0.257], [-2.518, 5.814, -0.257], [0.0, 1.454, -0.257], [1.259, 3.634, -0.257], [0.0, 5.814, -0.257], [2.518, 1.454, -0.257], [3.777, 3.634, -0.257], [2.518, 5.814, -0.257], [5.036, 1.454, -0.257], [0.0, 4.361, 0.257], [-1.259, 6.541, 0.257], [1.259, 2.18, 0.257], [2.518, 4.361, 0.257], [1.259, 6.541, 0.257], [3.777, 2.18, 0.257], [5.036, 4.361, 0.257], [0.0, 0.0, 0.257], [-1.259, 2.18, 0.257], [0.0, 4.361, 1.799], [-1.259, 6.541, 1.799], [1.259, 2.18, 1.799], [2.518, 4.361, 1.799], [1.259, 6.541, 1.799], [3.777, 2.18, 1.799], [5.036, 4.361, 1.799], [0.0, 0.0, 1.799], [-1.259, 2.18, 1.799], [1.259, 5.088, 2.313], [3.777, 0.727, 2.313], [2.518, 2.907, 2.313], [3.777, 5.088, 2.313], [6.294, 0.727, 2.313], [5.036, 2.907, 2.313], [-1.259, 5.088, 2.313], [1.259, 0.727, 2.313], [0.0, 2.907, 2.313], [1.258, 5.086, 3.854], [3.778, 0.726, 3.855], [2.518, 2.906, 3.853], [3.776, 5.086, 3.855], [6.294, 0.726, 3.854], [5.035, 2.906, 3.855], [-1.259, 5.087, 3.855], [1.259, 0.726, 3.855], [0.001, 2.906, 3.854], [1.259, 3.633, 4.367], [2.516, 5.814, 4.369], [2.519, 1.453, 4.37], [-1.258, 3.632, 4.369], [0.0, 5.814, 4.37], [3.776, 3.632, 4.371], [-0.001, 1.453, 4.368], [5.036, 1.452, 4.369], [-2.518, 5.814, 4.37], [1.258, 3.631, 5.909], [2.518, 1.451, 5.911], [2.516, 5.816, 5.911], [3.778, 3.632, 5.912], [-1.258, 3.632, 5.91], [-0.001, 5.814, 5.913], [5.038, 1.452, 5.91], [-0.001, 1.452, 5.91], [-2.518, 5.815, 5.911], [2.516, -0.002, 6.428], [5.038, 4.363, 6.422], [-0.0, 0.001, 6.427], [3.778, 2.176, 6.424], [1.258, 6.541, 6.429], [-1.257, 2.179, 6.428], [2.515, 4.361, 6.42], [1.257, 2.177, 6.426], [0.001, 4.36, 6.426], [-2.518, 4.364, 7.961], [3.78, 2.177, 7.962], [-1.258, 6.538, 7.973], [2.516, 4.356, 7.958], [-0.003, -0.0, 7.971], [5.034, -0.002, 7.974], [6.299, 2.179, 7.972], [1.258, 2.176, 7.97], [0.002, 4.358, 7.972], [2.526, 2.898, 8.47], [5.039, 2.918, 8.468], [3.764, 5.082, 8.471], [1.26, 5.093, 8.488], [3.769, 0.721, 8.49], [-1.25, 5.081, 8.489], [-0.001, 2.906, 8.497], [6.295, 0.724, 8.495], [1.259, 0.727, 8.494], [2.562, 2.878, 9.858], [5.037, 2.956, 9.854], [3.73, 5.06, 9.858], [1.264, 5.119, 9.883], [3.746, 0.712, 9.884], [-1.234, 5.066, 9.884], [-0.002, 2.898, 9.89], [6.304, 0.729, 9.886], [1.251, 0.728, 9.886], [1.324, 3.629, 11.072], [5.01, 1.51, 11.071], [-2.557, 5.758, 11.074], [3.794, 3.632, 13.11], [-0.875, 3.275, 13.672], [2.636, 6.339, 13.706], [1.985, 1.293, 13.728], [0.001, 5.81, 14.514], [1.831, 3.588, 15.288], [4.794, 2.005, 15.319], [-2.861, 5.345, 15.309], [-0.012, 1.467, 16.102], [2.842, 0.937, 16.892], [-0.973, 4.198, 16.901], [1.892, 5.81, 16.905], [3.77, 3.653, 17.722], [-2.859, 6.364, 18.558], [5.647, 1.5, 18.544], [0.963, 3.107, 18.546], [-0.002, 5.839, 19.351]]}}, {"contact_face": "(111)", "contact_strains_percent": [-3.0, -3.0], "area_angstrom2": 49.4, "formula": "C198Au7O18Zr24", "electron_barrier_eV": 4.02, "hole_barrier_eV": 1.27, "interface_energy_J_per_m2": -5.39, "k_mesh": [4, 4, 1], "largest_force_eV_per_angstrom": 0.091, "relaxation_settled": true, "thickest_mixed_layer_angstrom": 0.0, "contact_atoms": 31, "contact_atoms_over_3.6_angstrom_from_the_semiconductors": 25, "structure_from_the_learned_potential": {"lattice_angstrom": [[7.553, 0.0, 0.0], [-3.777, 6.541, 0.0], [2.507, -1.467, 39.155]], "species": ["Zr", "Zr", "Zr", "Au", "Zr", "Zr", "Zr", "Au", "Zr", "Zr", "Zr", "O", "O", "O", "O", "O", "O", "O", "O", "O", "C", "C", "C", "C", "C", "C", "C", "C", "C", "C", "C", "C", "C", "C", "C", "C", "C", "C", "C", "C", "C", "C", "C", "C", "C", "C", "C", "C", "C", "C", "C", "C", "C", "C", "C", "C", "C", "C", "C", "C", "C", "C", "C", "C", "C", "C", "C", "C", "C", "C", "C", "C", "C", "C", "C", "C", "C", "C", "C", "C", "C", "C", "C", "C", "C", "C", "C", "C", "C", "C", "C", "C", "C", "C", "C", "C", "C", "C", "C", "C", "C", "C", "C", "C", "C", "C", "C", "C", "C", "C", "C", "C", "C", "C", "C", "C", "C", "C", "C", "C", "C", "C", "C", "C", "C", "C", "C", "C", "C", "C", "C", "C", "C", "C", "C", "C", "C", "C", "C", "C", "C", "C", "C", "C", "C", "C", "C", "C", "C", "C", "C", "C", "C", "C", "C", "C", "C", "C", "C", "C", "C", "C", "C", "C", "C", "C", "C", "C", "C", "C", "C", "C", "C", "C", "C", "C", "C", "C", "C", "C", "C", "C", "C", "C", "C", "C", "C", "C", "C", "C", "C", "C", "C", "C", "C", "C", "C", "C", "C", "C", "C", "C", "C", "C", "C", "C", "C", "C", "C", "C", "C", "C", "C", "C", "C", "C", "C", "C", "O", "O", "O", "O", "O", "O", "O", "O", "O", "Zr", "Zr", "Zr", "Au", "Zr", "Zr", "Zr", "Au", "Zr", "Zr", "Zr", "Au", "Zr", "Zr", "Zr", "Au", "Zr", "Zr", "Zr", "Au"], "cartesian_positions_angstrom": [[2.175, 5.34, -17.16], [2.286, 1.996, -17.151], [-0.67, 3.579, -17.16], [-2.514, 5.821, -16.073], [0.188, 6.367, -15.597], [-0.558, 1.345, -15.597], [4.159, 3.206, -15.592], [1.257, 3.641, -14.988], [2.436, 1.482, -13.13], [2.528, 5.734, -13.128], [-1.193, 3.694, -13.131], [-1.278, 6.514, -11.944], [5.025, 4.393, -11.944], [0.028, 0.001, -11.94], [1.26, 6.535, -11.938], [-1.261, 2.192, -11.942], [3.769, 2.179, -11.94], [0.047, 4.392, -11.886], [2.513, 4.311, -11.885], [1.212, 2.208, -11.886], [-1.256, 6.535, -10.544], [5.028, 4.369, -10.542], [5.034, 0.003, -10.542], [-1.256, 2.182, -10.543], [3.779, 2.181, -10.542], [0.008, 0.008, -10.539], [0.015, 4.374, -10.503], [2.521, 4.349, -10.501], [1.25, 2.185, -10.502], [3.78, 0.724, -10.026], [6.293, 0.732, -10.028], [5.032, 2.91, -10.026], [3.779, 5.09, -10.012], [1.259, 0.724, -10.012], [-1.257, 5.091, -10.014], [2.52, 2.906, -9.998], [-0.001, 2.914, -10.001], [1.266, 5.092, -10.001], [3.778, 0.733, -8.478], [6.296, 0.733, -8.481], [5.036, 2.912, -8.478], [1.255, 0.723, -8.472], [3.781, 5.098, -8.472], [2.518, 2.908, -8.464], [1.259, 5.092, -8.468], [-1.261, 5.093, -8.473], [-0.004, 2.916, -8.467], [5.037, 1.458, -7.965], [-0.001, 1.46, -7.957], [2.515, 1.454, -7.96], [-1.262, 3.64, -7.954], [2.516, 5.821, -7.959], [-0.0, 5.822, -7.956], [-2.515, 5.816, -7.952], [3.778, 3.64, -7.958], [1.259, 3.638, -7.951], [-0.004, 1.456, -6.415], [5.031, 1.454, -6.421], [2.521, 1.453, -6.417], [-1.263, 3.633, -6.41], [1.26, 3.64, -6.414], [2.524, 5.822, -6.417], [-2.524, 5.815, -6.415], [0.001, 5.823, -6.412], [3.775, 3.64, -6.418], [-2.521, 4.363, -5.908], [-1.265, 2.177, -5.905], [3.777, 2.187, -5.911], [0.001, 0.005, -5.901], [1.259, 2.182, -5.91], [5.04, 0.004, -5.906], [-0.002, 4.366, -5.91], [2.52, 4.369, -5.91], [2.513, 0.0, -5.907], [5.036, 4.361, -4.369], [-1.26, 2.18, -4.367], [3.779, 2.181, -4.369], [3.78, 6.539, -4.364], [1.263, 6.539, -4.366], [2.516, 4.362, -4.371], [1.261, 2.18, -4.37], [-0.001, 4.355, -4.369], [2.517, -0.0, -4.366], [5.037, 2.909, -3.854], [3.776, 5.084, -3.854], [6.297, 0.726, -3.856], [0.001, 2.902, -3.856], [-1.257, 5.086, -3.856], [1.26, 0.729, -3.854], [2.52, 2.907, -3.856], [1.256, 5.085, -3.856], [3.778, 0.725, -3.858], [5.036, 2.907, -2.313], [3.777, 5.088, -2.313], [6.294, 0.727, -2.313], [0.0, 2.907, -2.313], [-1.259, 5.088, -2.313], [1.259, 0.727, -2.313], [2.518, 2.907, -2.313], [1.259, 5.088, -2.313], [3.777, 0.727, -2.313], [-1.259, 3.634, -1.799], [-2.518, 5.814, -1.799], [0.0, 1.454, -1.799], [1.259, 3.634, -1.799], [0.0, 5.814, -1.799], [2.518, 1.454, -1.799], [3.777, 3.634, -1.799], [2.518, 5.814, -1.799], [5.036, 1.454, -1.799], [-1.259, 3.634, -0.257], [-2.518, 5.814, -0.257], [0.0, 1.454, -0.257], [1.259, 3.634, -0.257], [0.0, 5.814, -0.257], [2.518, 1.454, -0.257], [3.777, 3.634, -0.257], [2.518, 5.814, -0.257], [5.036, 1.454, -0.257], [0.0, 4.361, 0.257], [-1.259, 6.541, 0.257], [1.259, 2.18, 0.257], [2.518, 4.361, 0.257], [1.259, 6.541, 0.257], [3.777, 2.18, 0.257], [5.036, 4.361, 0.257], [0.0, 0.0, 0.257], [-1.259, 2.18, 0.257], [0.0, 4.361, 1.799], [-1.259, 6.541, 1.799], [1.259, 2.18, 1.799], [2.518, 4.361, 1.799], [1.259, 6.541, 1.799], [3.777, 2.18, 1.799], [5.036, 4.361, 1.799], [0.0, 0.0, 1.799], [-1.259, 2.18, 1.799], [1.259, 5.088, 2.313], [3.777, 0.727, 2.313], [2.518, 2.907, 2.313], [3.777, 5.088, 2.313], [6.294, 0.727, 2.313], [5.036, 2.907, 2.313], [-1.259, 5.088, 2.313], [1.259, 0.727, 2.313], [0.0, 2.907, 2.313], [1.262, 5.087, 3.856], [3.779, 0.724, 3.858], [2.517, 2.907, 3.856], [3.778, 5.087, 3.854], [6.295, 0.73, 3.855], [5.036, 2.906, 3.856], [-1.258, 5.085, 3.855], [1.257, 0.726, 3.854], [-0.0, 2.903, 3.856], [5.037, 1.453, 4.376], [2.516, 1.452, 4.372], [0.002, 5.81, 4.372], [-1.257, 3.632, 4.375], [2.52, 5.817, 4.366], [3.776, 3.634, 4.365], [-2.517, 5.814, 4.366], [0.001, 1.452, 4.369], [1.256, 3.633, 4.367], [2.516, 1.452, 5.915], [-0.001, 5.814, 5.914], [2.518, 5.815, 5.905], [3.778, 3.636, 5.904], [-1.258, 3.637, 5.915], [5.038, 1.457, 5.914], [-2.518, 5.815, 5.907], [0.002, 1.453, 5.905], [1.264, 3.636, 5.908], [2.516, -0.002, 6.422], [1.256, 2.182, 6.42], [3.776, 2.183, 6.414], [5.036, 4.362, 6.418], [2.522, 4.365, 6.417], [1.261, 6.541, 6.417], [0.003, 4.36, 6.422], [-0.001, 0.0, 6.416], [-1.253, 2.183, 6.417], [-1.265, 6.543, 7.962], [3.777, 2.176, 7.952], [5.041, 0.004, 7.96], [-2.51, 4.367, 7.959], [-3.776, 6.538, 7.957], [2.515, 4.367, 7.959], [6.295, 2.183, 7.959], [1.263, 2.183, 7.962], [0.0, 4.357, 7.969], [3.775, 0.721, 8.466], [1.253, 0.727, 8.481], [5.035, 2.911, 8.466], [6.302, 0.729, 8.475], [2.522, 2.914, 8.468], [-1.255, 5.092, 8.486], [3.779, 5.087, 8.473], [0.003, 2.903, 8.485], [1.256, 5.093, 8.485], [3.774, 0.723, 9.998], [2.516, 2.914, 10.0], [5.042, 2.905, 9.998], [1.259, 0.725, 10.017], [6.3, 0.724, 10.014], [3.776, 5.093, 10.014], [-1.26, 5.086, 10.033], [1.26, 5.09, 10.034], [0.006, 2.905, 10.032], [3.791, 3.629, 10.499], [2.518, 1.468, 10.502], [5.026, 1.445, 10.499], [-1.256, 3.636, 10.543], [0.012, 1.448, 10.544], [0.004, 5.813, 10.541], [1.258, 3.633, 10.548], [2.518, 5.826, 10.546], [-2.526, 5.809, 10.544], [3.824, 3.613, 11.885], [2.512, 1.506, 11.886], [4.991, 1.419, 11.885], [-1.272, 3.627, 11.943], [0.006, 5.824, 11.939], [0.017, 1.429, 11.945], [1.272, 3.623, 11.948], [-2.546, 5.807, 11.948], [2.529, 5.837, 11.947], [2.6, 4.33, 13.132], [6.226, 2.121, 13.128], [2.507, 0.082, 13.128], [3.77, 2.174, 14.989], [-1.959, 4.467, 15.598], [0.877, 2.613, 15.598], [1.068, 5.991, 15.606], [-0.005, -0.002, 16.076], [2.859, 0.474, 17.157], [2.754, 3.817, 17.164], [5.698, 2.24, 17.158], [-0.006, 4.355, 17.962], [1.909, 6.546, 18.752], [0.934, 1.598, 18.747], [-2.861, 4.921, 18.751], [3.77, 2.175, 19.581], [1.852, 4.338, 20.404], [-0.953, 2.747, 20.401], [-0.922, 5.975, 20.408], [-0.004, -0.007, 21.197]]}, "structure_relaxed_in_r2scan": {"lattice_angstrom": [[7.553, 0.0, 0.0], [-3.777, 6.541, 0.0], [2.534, -1.494, 39.569]], "species": ["Zr", "Zr", "Zr", "Au", "Zr", "Zr", "Zr", "Au", "Zr", "Zr", "Zr", "O", "O", "O", "O", "O", "O", "O", "O", "O", "C", "C", "C", "C", "C", "C", "C", "C", "C", "C", "C", "C", "C", "C", "C", "C", "C", "C", "C", "C", "C", "C", "C", "C", "C", "C", "C", "C", "C", "C", "C", "C", "C", "C", "C", "C", "C", "C", "C", "C", "C", "C", "C", "C", "C", "C", "C", "C", "C", "C", "C", "C", "C", "C", "C", "C", "C", "C", "C", "C", "C", "C", "C", "C", "C", "C", "C", "C", "C", "C", "C", "C", "C", "C", "C", "C", "C", "C", "C", "C", "C", "C", "C", "C", "C", "C", "C", "C", "C", "C", "C", "C", "C", "C", "C", "C", "C", "C", "C", "C", "C", "C", "C", "C", "C", "C", "C", "C", "C", "C", "C", "C", "C", "C", "C", "C", "C", "C", "C", "C", "C", "C", "C", "C", "C", "C", "C", "C", "C", "C", "C", "C", "C", "C", "C", "C", "C", "C", "C", "C", "C", "C", "C", "C", "C", "C", "C", "C", "C", "C", "C", "C", "C", "C", "C", "C", "C", "C", "C", "C", "C", "C", "C", "C", "C", "C", "C", "C", "C", "C", "C", "C", "C", "C", "C", "C", "C", "C", "C", "C", "C", "C", "C", "C", "C", "C", "C", "C", "C", "C", "C", "C", "C", "C", "C", "C", "C", "C", "O", "O", "O", "O", "O", "O", "O", "O", "O", "Zr", "Zr", "Zr", "Au", "Zr", "Zr", "Zr", "Au", "Zr", "Zr", "Zr", "Au", "Zr", "Zr", "Zr", "Au", "Zr", "Zr", "Zr", "Au"], "cartesian_positions_angstrom": [[2.17, 5.351, -17.379], [2.28, 2.009, -17.384], [-0.695, 3.588, -17.358], [-2.518, 5.815, -16.6], [0.116, 6.336, -15.767], [-0.527, 1.303, -15.791], [4.153, 3.289, -15.733], [1.271, 3.638, -15.174], [2.493, 1.507, -13.127], [2.48, 5.762, -13.131], [-1.195, 3.63, -13.128], [-1.262, 6.527, -11.952], [5.029, 4.372, -11.953], [0.013, -0.0, -11.956], [1.237, 6.55, -11.929], [-1.252, 2.157, -11.928], [3.794, 2.193, -11.926], [0.043, 4.384, -11.909], [2.517, 4.312, -11.909], [1.218, 2.204, -11.911], [-1.259, 6.535, -10.554], [5.033, 4.362, -10.555], [5.031, 0.003, -10.538], [-1.258, 2.176, -10.537], [3.782, 2.182, -10.535], [0.004, 0.001, -10.558], [0.011, 4.366, -10.525], [2.518, 4.349, -10.524], [1.25, 2.185, -10.525], [3.775, 0.725, -10.026], [6.296, 0.727, -10.028], [5.035, 2.908, -10.028], [3.779, 5.086, -10.03], [1.257, 0.725, -10.031], [-1.258, 5.089, -10.03], [2.518, 2.903, -10.012], [-0.001, 2.908, -10.013], [1.261, 5.089, -10.012], [3.775, 0.726, -8.482], [6.296, 0.725, -8.482], [5.036, 2.908, -8.484], [1.259, 0.724, -8.484], [3.778, 5.088, -8.483], [2.519, 2.904, -8.474], [1.261, 5.088, -8.476], [-1.259, 5.089, -8.485], [-0.001, 2.908, -8.476], [5.036, 1.453, -7.97], [-0.0, 1.452, -7.966], [2.516, 1.451, -7.965], [-1.261, 3.635, -7.965], [2.519, 5.814, -7.966], [-0.0, 5.814, -7.965], [-2.518, 5.813, -7.966], [3.778, 3.635, -7.967], [1.26, 3.634, -7.96], [0.0, 1.453, -6.424], [5.035, 1.454, -6.427], [2.516, 1.452, -6.423], [-1.26, 3.635, -6.423], [1.258, 3.633, -6.421], [2.52, 5.814, -6.424], [-2.518, 5.815, -6.424], [-0.001, 5.814, -6.425], [3.777, 3.634, -6.425], [-2.519, 4.361, -5.908], [-1.259, 2.18, -5.912], [3.776, 2.18, -5.911], [0.0, 0.001, -5.909], [1.258, 2.18, -5.91], [5.035, 0.0, -5.912], [-0.0, 4.361, -5.91], [2.517, 4.36, -5.91], [2.518, -0.001, -5.91], [5.035, 4.362, -4.367], [-1.259, 2.181, -4.369], [3.775, 2.18, -4.368], [3.776, 6.541, -4.368], [1.258, 6.542, -4.369], [2.519, 4.361, -4.368], [1.258, 2.181, -4.369], [-0.002, 4.361, -4.369], [2.518, -0.001, -4.368], [5.035, 2.907, -3.855], [3.776, 5.088, -3.853], [6.294, 0.727, -3.854], [-0.001, 2.908, -3.854], [-1.26, 5.088, -3.853], [1.259, 0.727, -3.855], [2.517, 2.907, -3.854], [1.259, 5.088, -3.856], [3.776, 0.727, -3.854], [5.036, 2.907, -2.313], [3.777, 5.088, -2.313], [6.294, 0.727, -2.313], [0.0, 2.907, -2.313], [-1.259, 5.088, -2.313], [1.259, 0.727, -2.313], [2.518, 2.907, -2.313], [1.259, 5.088, -2.313], [3.777, 0.727, -2.313], [-1.259, 3.634, -1.799], [-2.518, 5.814, -1.799], [0.0, 1.454, -1.799], [1.259, 3.634, -1.799], [0.0, 5.814, -1.799], [2.518, 1.454, -1.799], [3.777, 3.634, -1.799], [2.518, 5.814, -1.799], [5.036, 1.454, -1.799], [-1.259, 3.634, -0.257], [-2.518, 5.814, -0.257], [0.0, 1.454, -0.257], [1.259, 3.634, -0.257], [0.0, 5.814, -0.257], [2.518, 1.454, -0.257], [3.777, 3.634, -0.257], [2.518, 5.814, -0.257], [5.036, 1.454, -0.257], [0.0, 4.361, 0.257], [-1.259, 6.541, 0.257], [1.259, 2.18, 0.257], [2.518, 4.361, 0.257], [1.259, 6.541, 0.257], [3.777, 2.18, 0.257], [5.036, 4.361, 0.257], [0.0, 0.0, 0.257], [-1.259, 2.18, 0.257], [0.0, 4.361, 1.799], [-1.259, 6.541, 1.799], [1.259, 2.18, 1.799], [2.518, 4.361, 1.799], [1.259, 6.541, 1.799], [3.777, 2.18, 1.799], [5.036, 4.361, 1.799], [0.0, 0.0, 1.799], [-1.259, 2.18, 1.799], [1.259, 5.088, 2.313], [3.777, 0.727, 2.313], [2.518, 2.907, 2.313], [3.777, 5.088, 2.313], [6.294, 0.727, 2.313], [5.036, 2.907, 2.313], [-1.259, 5.088, 2.313], [1.259, 0.727, 2.313], [0.0, 2.907, 2.313], [1.259, 5.088, 3.855], [3.777, 0.727, 3.854], [2.518, 2.908, 3.854], [3.777, 5.088, 3.854], [6.294, 0.727, 3.854], [5.036, 2.908, 3.854], [-1.259, 5.088, 3.855], [1.259, 0.727, 3.854], [0.0, 2.907, 3.854], [5.036, 1.454, 4.369], [2.518, 1.454, 4.369], [-0.0, 5.815, 4.37], [-1.258, 3.634, 4.369], [2.518, 5.815, 4.368], [3.777, 3.635, 4.368], [-2.518, 5.815, 4.369], [0.0, 1.454, 4.368], [1.259, 3.635, 4.369], [2.518, 1.454, 5.91], [0.001, 5.814, 5.912], [2.519, 5.816, 5.909], [3.777, 3.634, 5.909], [-1.259, 3.634, 5.911], [5.036, 1.454, 5.91], [-2.518, 5.814, 5.91], [0.002, 1.453, 5.91], [1.259, 3.635, 5.912], [2.517, 0.0, 6.424], [1.259, 2.18, 6.425], [3.777, 2.181, 6.422], [5.034, 4.362, 6.425], [2.518, 4.363, 6.424], [1.26, 6.542, 6.425], [-0.0, 4.361, 6.427], [0.001, 0.0, 6.425], [-1.257, 2.179, 6.424], [-1.26, 6.541, 7.966], [3.777, 2.181, 7.961], [5.036, -0.0, 7.965], [-2.517, 4.362, 7.966], [-3.776, 6.542, 7.967], [2.518, 4.363, 7.966], [6.296, 2.18, 7.966], [1.258, 2.18, 7.966], [0.0, 4.361, 7.97], [3.775, 0.726, 8.476], [1.257, 0.727, 8.484], [5.038, 2.906, 8.476], [6.296, 0.726, 8.483], [2.517, 2.91, 8.476], [-1.26, 5.089, 8.484], [3.777, 5.09, 8.484], [-0.0, 2.906, 8.483], [1.26, 5.089, 8.483], [3.773, 0.726, 10.013], [2.518, 2.911, 10.013], [5.037, 2.905, 10.013], [1.257, 0.727, 10.03], [6.295, 0.726, 10.03], [3.777, 5.089, 10.03], [-1.259, 5.088, 10.029], [1.26, 5.088, 10.027], [-0.001, 2.906, 10.027], [3.787, 3.629, 10.526], [2.516, 1.466, 10.525], [5.025, 1.447, 10.524], [-1.26, 3.64, 10.538], [0.005, 1.452, 10.556], [0.005, 5.813, 10.538], [1.253, 3.631, 10.537], [2.517, 5.821, 10.554], [-2.522, 5.812, 10.556], [3.819, 3.61, 11.911], [2.519, 1.503, 11.909], [4.992, 1.43, 11.909], [-1.262, 3.656, 11.929], [0.021, 5.807, 11.929], [0.008, 1.442, 11.954], [1.241, 3.621, 11.927], [-2.531, 5.815, 11.954], [2.523, 5.83, 11.952], [2.543, 4.309, 13.127], [6.231, 2.183, 13.129], [2.553, 0.053, 13.131], [3.763, 2.177, 15.162], [-1.988, 4.517, 15.778], [0.876, 2.533, 15.723], [1.145, 6.015, 15.757], [0.001, 0.002, 16.572], [2.865, 0.467, 17.359], [2.757, 3.806, 17.365], [5.727, 2.228, 17.338], [0.015, 4.348, 18.147], [1.887, 6.546, 18.959], [0.972, 1.613, 18.953], [-2.842, 4.878, 18.942], [3.784, 2.162, 19.772], [1.908, 4.313, 20.588], [-0.963, 2.71, 20.592], [-0.917, 5.993, 20.605], [0.001, -0.026, 21.402]]}}], "notes_on_the_results": {"notes": ["the search could add or remove atoms at the chemical potentials given, as if from a reservoir, and the interface energy includes what that gained; had the two crystals been their only source, with pure elements left over, the same cells would give −5.26 J/m², or less if those elements reacted in turn"]}, "run_times": ["structure search with the learned potential PET-MAD, 2 runs (229 to 247 atoms): 1,140 to 1,598 s each on 16 vCPUs (AMD EPYC, Intel Xeon).", "r²SCAN relaxation in our DFT code, 2 runs (229 to 247 atoms): 788 to 891 s each on 16 vCPUs (Intel Xeon).", "r²SCAN single point in our DFT code, 2 runs (229 to 247 atoms): 1,043 to 1,362 s each on 16 vCPUs (Intel Xeon)."]}